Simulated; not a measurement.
{"material": "OsB₂ on Si(001)", "family": "metallic compounds on silicon and germanium", "design": {"semiconductor": "Si", "face": "(001)", "contact": "OsB2"}, "name": "OsB₂ on Si(001)", "semiconductor": "Si", "semiconductor_face": "(001)", "contact": "OsB2", "contact_structure": "relaxed from COD 1510804", "contact_space_group": "Pmmn", "spin": "none, so any magnetic order is left out", "terminating_element": null, "segregated_element": null, "method": "Periodic cells of alternating semiconductor and contact, each with two interfaces and its own orientation of the contact, which takes the strain. The learned potential PET-MAD chose each cell's endings and arrangement. Our DFT code then relaxed all but the semiconductor's middle in r²SCAN (PAW, 480 eV). A barrier joins r²SCAN's Fermi level to the bulk's HSE06 band edges through the electrostatic potential in that middle, with spin–orbit coupling in the valence edge. It and the interface energy are means of the cell's two interfaces. The interface energy is against the bulk semiconductor and the strained contact, whose strain energy is the learned potential's, at the chemical potentials given, which are in the middle of any range that is left free, and against the pure element for any added atoms. That with no reservoir has each cell at the potentials that favour it least, of those that the two crystals allow. A relaxation has settled once its forces are under 0.12 eV/Å and the next step promises under 0.03 eV, or once they are under 0.35 eV/Å and two steps have gained under 0.03 eV.", "check_against_measurements": {"summary": "This method failed its comparison with measurements on such contacts. Against published barriers of 12 compound contacts on Si and Ge, half of them sputtered nitrides and most with one reading, it was 0.30 eV off (root mean square). The difference between two contacts was 0.36 eV off, which is worse than the 0.26 eV of predicting none, and had the right sign in only 7 of 18 pairs that differ by 0.2 eV or more. Three of the nitrides, including the worst miss, had an amorphous layer at the interface, which the calculation lacks, but it fails without them too. SiGe and interface energies are unchecked. So these values are this method's, and aren't known to be a real contact's.", "properties": {}}, "notes": ["with one cell, the barrier is that of the arrangement found, and another search could give a different one", "every interface is clean and at 0 K; the search lets the outer 3 to 4 Å of each crystal mix, which for a reactive metal can take up most or all of the contact, as that may be only 11 Å thick", "the search is short and can miss the lowest arrangement, and the barriers have no image lowering or band bending", "the k-mesh is shifted to leave out the zone's centre, so states at a band's very edge aren't sampled; a negative barrier means that the Fermi level lies in the band, and its size is rough", "VASP supplied the band edges' small steps from the k-mesh to the true extrema, and the spin–orbit shift"], "electron_barrier_eV": 0.52, "hole_barrier_eV": 0.6, "hse06_band_gap_eV": 1.12, "interface_energy_J_per_m2": 1.24, "interface_energy_with_no_reservoir_J_per_m2": 1.43, "values_are": "means over the cells", "cells_without_a_result": 0, "barrier_standard_error_eV": 0.14, "barrier_standard_error_is": "from the 0.14 eV by which such a contact's cells usually scatter", "chemical_potentials_against_the_elements_eV": {"Si": 0.0, "Os": -0.35, "B": -0.17}, "cells": [{"contact_face": "(110)", "contact_strains_percent": [0.1, -1.0], "area_angstrom2": 88.8, "formula": "B84Os48Si108", "electron_barrier_eV": 0.52, "hole_barrier_eV": 0.6, "interface_energy_J_per_m2": 1.24, "k_mesh": [6, 2, 1], "largest_force_eV_per_angstrom": 0.082, "relaxation_settled": true, "thickest_mixed_layer_angstrom": 0.0, "contact_atoms": 132, "contact_atoms_over_3.6_angstrom_from_the_semiconductors": 80, "structure_from_the_learned_potential": {"lattice_angstrom": [[3.846, 3.846, 0.0], [-11.539, 11.539, 0.0], [-5.106, 2.874, 37.729]], "species": ["B", "B", "B", "B", "B", "B", "B", "B", "Os", "Os", "Os", "Os", "Os", "Os", "Os", "Os", "B", "B", "B", "B", "B", "B", "B", "B", "B", "B", "B", "B", "B", "B", "B", "B", "Os", "Os", "Os", "Os", "Os", "Os", "Os", "Os", "B", "B", "Si", "Si", "Si", "Si", "Si", "Si", "Si", "Si", "Si", "Si", "Si", "Si", "Si", "Si", "Si", "Si", "Si", "Si", "Si", "Si", "Si", "Si", "Si", "Si", "Si", "Si", "Si", "Si", "Si", "Si", "Si", "Si", "Si", "Si", "Si", "Si", "Si", "Si", "Si", "Si", "Si", "Si", "Si", "Si", "Si", "Si", "Si", "Si", "Si", "Si", "Si", "Si", "Si", "Si", "Si", "Si", "Si", "Si", "Si", "Si", "Si", "Si", "Si", "Si", "Si", "Si", "Si", "Si", "Si", "Si", "Si", "Si", "Si", "Si", "Si", "Si", "Si", "Si", "Si", "Si", "Si", "Si", "Si", "Si", "Si", "Si", "Si", "Si", "Si", "Si", "Si", "Si", "Si", "Si", "Si", "Si", "Si", "Si", "Si", "Si", "Si", "Si", "Si", "Si", "Si", "Si", "Si", "Si", "B", "B", "Os", "Os", "Os", "Os", "Os", "Os", "Os", "Os", "B", "B", "B", "B", "B", "B", "B", "B", "B", "B", "B", "B", "B", "B", "B", "B", "Os", "Os", "Os", "Os", "Os", "Os", "Os", "Os", "B", "B", "B", "B", "B", "B", "B", "B", "B", "B", "B", "B", "B", "B", "B", "B", "Os", "Os", "Os", "Os", "Os", "Os", "Os", "Os", "B", "B", "B", "B", "B", "B", "B", "B", "B", "B", "B", "B", "B", "B", "B", "B", "Os", "Os", "Os", "Os", "Os", "Os", "Os", "Os", "B", "B", "B", "B", "B", "B", "B", "B"], "cartesian_positions_angstrom": [[-7.734, 12.141, -15.678], [-8.867, 9.414, -15.67], [0.934, 3.495, -15.663], [-4.838, 9.273, -15.645], [-3.066, 3.676, -15.642], [-5.967, 6.561, -15.641], [-1.944, 6.405, -15.637], [-0.198, 0.764, -15.647], [1.696, 5.45, -15.189], [-6.975, 14.095, -15.2], [-6.882, 10.191, -15.203], [-3.998, 7.329, -15.16], [-1.094, 4.467, -15.159], [-1.154, 8.388, -15.136], [-4.067, 11.25, -15.136], [-9.748, 13.105, -15.144], [-8.823, 11.052, -14.713], [-0.15, 2.414, -14.696], [-3.026, 5.314, -14.667], [-0.306, 6.456, -14.668], [-5.923, 8.18, -14.66], [-3.201, 9.326, -14.653], [-6.121, 12.194, -14.656], [2.558, 3.545, -14.627], [-7.786, 10.494, -13.286], [0.873, 1.87, -13.197], [-2.008, 4.762, -13.166], [-4.884, 7.684, -13.162], [-3.774, 10.35, -13.157], [-6.655, 13.214, -13.165], [2.009, 4.591, -13.142], [-0.835, 7.513, -13.129], [-1.152, 2.764, -12.85], [-9.754, 11.334, -12.813], [-2.89, 8.377, -12.742], [-0.024, 5.512, -12.691], [-5.787, 11.235, -12.692], [-6.835, 8.497, -12.679], [-3.942, 5.685, -12.61], [-8.689, 14.159, -12.602], [-1.97, 6.385, -12.391], [-4.825, 9.248, -12.093], [-0.162, 0.77, -11.66], [0.766, 3.436, -11.57], [-7.855, 11.907, -11.564], [-3.08, 3.689, -11.549], [-6.043, 6.528, -11.569], [-8.961, 9.42, -11.447], [-6.573, 9.948, -10.768], [-3.8, 8.74, -10.265], [0.049, 5.754, -10.221], [-3.792, 6.302, -10.21], [-7.99, 13.688, -10.146], [0.035, 2.074, -9.813], [-5.872, 13.483, -9.125], [-5.744, 5.769, -8.958], [-1.889, 5.797, -8.907], [1.854, 5.789, -8.744], [-5.547, 9.573, -8.772], [-9.62, 13.449, -8.568], [-5.739, 11.594, -7.601], [-1.898, 7.703, -7.519], [-5.843, 7.639, -7.509], [-9.552, 11.416, -7.498], [-1.97, 3.907, -7.474], [1.932, 3.886, -7.355], [-7.731, 7.712, -6.131], [-7.638, 11.514, -6.152], [-3.868, 3.867, -6.106], [-3.861, 7.68, -6.163], [-11.483, 11.526, -6.102], [-0.038, 3.859, -6.096], [-7.693, 9.616, -4.76], [-7.693, 13.462, -4.76], [-3.846, 5.77, -4.76], [-3.846, 9.616, -4.76], [0.0, 1.923, -4.76], [0.0, 5.77, -4.76], [-5.77, 5.77, -3.4], [-5.77, 9.616, -3.4], [-1.923, 1.923, -3.4], [-1.923, 5.77, -3.4], [-9.616, 9.616, -3.4], [-9.616, 13.462, -3.4], [-5.77, 7.693, -2.04], [-5.77, 11.539, -2.04], [-1.923, 3.846, -2.04], [-1.923, 7.693, -2.04], [-9.616, 11.539, -2.04], [1.923, 3.846, -2.04], [-3.846, 3.846, -0.68], [-3.846, 7.693, -0.68], [-11.539, 11.539, -0.68], [0.0, 3.846, -0.68], [-7.693, 7.693, -0.68], [-7.693, 11.539, -0.68], [-3.846, 5.77, 0.68], [-3.846, 9.616, 0.68], [0.0, 1.923, 0.68], [0.0, 5.77, 0.68], [-7.693, 9.616, 0.68], [-7.693, 13.462, 0.68], [-1.923, 1.923, 2.04], [-1.923, 5.77, 2.04], [-9.616, 9.616, 2.04], [-9.616, 13.462, 2.04], [-5.77, 5.77, 2.04], [-5.77, 9.616, 2.04], [-1.923, 3.846, 3.4], [-1.923, 7.693, 3.4], [-9.616, 11.539, 3.4], [1.923, 3.846, 3.4], [-5.77, 7.693, 3.4], [-5.77, 11.539, 3.4], [-11.539, 11.539, 4.76], [0.0, 3.846, 4.76], [-7.693, 7.693, 4.76], [-7.693, 11.539, 4.76], [-3.846, 3.846, 4.76], [-3.846, 7.693, 4.76], [0.038, 1.903, 6.132], [0.015, 5.783, 6.164], [-7.75, 9.629, 6.102], [-7.75, 13.489, 6.155], [-3.826, 5.749, 6.105], [-3.807, 9.603, 6.095], [-5.777, 9.576, 7.352], [-1.874, 9.556, 7.472], [-9.679, 9.739, 7.498], [-1.851, 1.98, 7.51], [-1.949, 5.763, 7.517], [-9.649, 13.41, 7.604], [-5.756, 11.55, 8.564], [1.701, 3.892, 8.775], [-5.694, 7.672, 8.742], [-1.955, 7.668, 8.905], [-1.941, 3.852, 8.958], [-9.503, 11.516, 9.119], [-3.872, 11.381, 9.81], [-7.387, 11.315, 10.138], [-0.05, 7.175, 10.206], [-3.892, 7.708, 10.221], [-0.048, 4.735, 10.262], [2.735, 3.51, 10.762], [-10.266, 11.731, 11.439], [-1.644, 3.076, 11.563], [-7.53, 13.095, 11.555], [-4.605, 5.922, 11.544], [-4.608, 10.024, 11.568], [-7.527, 8.844, 11.654], [0.984, 4.212, 12.094], [-1.868, 7.076, 12.388], [-6.691, 10.839, 12.602], [-3.741, 3.927, 12.611], [-0.852, 1.113, 12.679], [1.946, 2.225, 12.69], [-3.813, 7.947, 12.693], [-0.946, 5.08, 12.733], [-9.474, 9.816, 12.807], [-6.534, 6.847, 12.844], [-5.854, 8.868, 13.134], [-3.006, 5.948, 13.126], [-8.733, 11.783, 13.155], [-0.071, 3.106, 13.147], [1.047, 5.777, 13.156], [-1.829, 8.695, 13.167], [-4.712, 11.584, 13.194], [-7.594, 14.502, 13.278], [-6.402, 9.914, 14.624], [-9.266, 12.803, 14.65], [-0.647, 4.133, 14.646], [2.082, 5.276, 14.657], [-3.537, 7.003, 14.668], [-0.812, 8.145, 14.669], [-3.689, 11.044, 14.694], [-6.557, 13.941, 14.708], [0.226, 2.208, 15.127], [-5.63, 11.895, 15.141], [-2.683, 5.071, 15.135], [0.157, 6.128, 15.148], [-2.744, 8.994, 15.156], [-5.534, 8.008, 15.183], [3.04, 3.267, 15.192], [-8.404, 10.902, 15.19], [-7.487, 8.846, 15.644], [-1.9, 7.055, 15.636], [-1.72, 3.049, 15.635], [0.99, 4.185, 15.638], [-4.618, 5.935, 15.64], [-4.778, 9.965, 15.66], [-10.36, 11.733, 15.663], [-7.652, 12.857, 15.67], [-5.342, 10.99, 17.138], [-8.223, 13.88, 17.149], [0.417, 5.207, 17.116], [-2.463, 8.086, 17.129], [-6.458, 8.265, 17.136], [-9.334, 11.154, 17.143], [-0.696, 2.479, 17.116], [-3.586, 5.36, 17.122], [-4.485, 9.049, 17.637], [-7.364, 11.941, 17.647], [1.268, 3.262, 17.608], [-1.614, 6.145, 17.617], [-8.399, 9.116, 17.622], [0.264, 0.466, 17.642], [-2.639, 3.329, 17.606], [-5.525, 6.216, 17.612], [-3.706, 11.023, 18.125], [-6.585, 13.911, 18.133], [2.055, 5.238, 18.104], [-0.83, 8.122, 18.113], [-6.425, 9.902, 18.128], [-9.308, 12.788, 18.132], [-0.67, 4.114, 18.102], [-3.553, 7.001, 18.112], [-8.121, 8.211, 19.613], [-11.008, 11.093, 19.617], [-2.368, 2.419, 19.588], [-5.244, 5.31, 19.601], [-5.392, 9.331, 19.614], [-8.277, 12.216, 19.619], [0.36, 3.541, 19.589], [-2.52, 6.429, 19.598], [-3.419, 10.115, 20.113], [-6.308, 13.0, 20.114], [2.328, 4.323, 20.079], [-0.545, 7.216, 20.104], [-7.33, 10.187, 20.109], [1.324, 1.528, 20.113], [-1.584, 4.388, 20.072], [-4.46, 7.283, 20.087], [-6.487, 8.248, 20.597], [-9.371, 11.124, 20.605], [-0.731, 2.451, 20.572], [-3.609, 5.344, 20.588], [-5.358, 10.972, 20.605], [-8.251, 13.85, 20.606], [0.387, 5.174, 20.578], [-2.486, 8.066, 20.589]]}, "structure_relaxed_in_r2scan": {"lattice_angstrom": [[3.846, 3.846, 0.0], [-11.539, 11.539, 0.0], [-4.962, 2.795, 37.734]], "species": ["B", "B", "B", "B", "B", "B", "B", "B", "Os", "Os", "Os", "Os", "Os", "Os", "Os", "Os", "B", "B", "B", "B", "B", "B", "B", "B", "B", "B", "B", "B", "B", "B", "B", "B", "Os", "Os", "Os", "Os", "Os", "Os", "Os", "Os", "B", "B", "Si", "Si", "Si", "Si", "Si", "Si", "Si", "Si", "Si", "Si", "Si", "Si", "Si", "Si", "Si", "Si", "Si", "Si", "Si", "Si", "Si", "Si", "Si", "Si", "Si", "Si", "Si", "Si", "Si", "Si", "Si", "Si", "Si", "Si", "Si", "Si", "Si", "Si", "Si", "Si", "Si", "Si", "Si", "Si", "Si", "Si", "Si", "Si", "Si", "Si", "Si", "Si", "Si", "Si", "Si", "Si", "Si", "Si", "Si", "Si", "Si", "Si", "Si", "Si", "Si", "Si", "Si", "Si", "Si", "Si", "Si", "Si", "Si", "Si", "Si", "Si", "Si", "Si", "Si", "Si", "Si", "Si", "Si", "Si", "Si", "Si", "Si", "Si", "Si", "Si", "Si", "Si", "Si", "Si", "Si", "Si", "Si", "Si", "Si", "Si", "Si", "Si", "Si", "Si", "Si", "Si", "Si", "Si", "B", "B", "Os", "Os", "Os", "Os", "Os", "Os", "Os", "Os", "B", "B", "B", "B", "B", "B", "B", "B", "B", "B", "B", "B", "B", "B", "B", "B", "Os", "Os", "Os", "Os", "Os", "Os", "Os", "Os", "B", "B", "B", "B", "B", "B", "B", "B", "B", "B", "B", "B", "B", "B", "B", "B", "Os", "Os", "Os", "Os", "Os", "Os", "Os", "Os", "B", "B", "B", "B", "B", "B", "B", "B", "B", "B", "B", "B", "B", "B", "B", "B", "Os", "Os", "Os", "Os", "Os", "Os", "Os", "Os", "B", "B", "B", "B", "B", "B", "B", "B"], "cartesian_positions_angstrom": [[-7.822, 12.184, -15.693], [-8.964, 9.465, -15.685], [0.849, 3.535, -15.67], [-4.927, 9.313, -15.645], [-3.167, 3.723, -15.631], [-6.069, 6.61, -15.644], [-2.027, 6.445, -15.634], [-0.294, 0.812, -15.647], [1.603, 5.483, -15.235], [-7.068, 14.142, -15.27], [-6.979, 10.235, -15.246], [-4.081, 7.372, -15.17], [-1.167, 4.518, -15.163], [-1.267, 8.432, -15.143], [-4.172, 11.295, -15.16], [-9.821, 13.156, -15.164], [-8.911, 11.096, -14.731], [-0.228, 2.452, -14.7], [-3.116, 5.346, -14.663], [-0.386, 6.512, -14.658], [-6.022, 8.219, -14.685], [-3.297, 9.376, -14.657], [-6.228, 12.258, -14.676], [2.475, 3.594, -14.628], [-7.875, 10.561, -13.3], [0.79, 1.929, -13.19], [-2.103, 4.81, -13.158], [-4.997, 7.71, -13.179], [-3.876, 10.437, -13.14], [-6.759, 13.281, -13.172], [1.903, 4.649, -13.118], [-0.956, 7.583, -13.077], [-1.272, 2.82, -12.905], [-9.858, 11.382, -12.871], [-3.059, 8.454, -12.723], [-0.139, 5.561, -12.684], [-5.871, 11.307, -12.74], [-6.932, 8.557, -12.741], [-4.027, 5.749, -12.626], [-8.786, 14.205, -12.594], [-2.087, 6.442, -12.394], [-4.988, 9.324, -12.25], [-0.266, 0.842, -11.693], [0.639, 3.495, -11.594], [-7.957, 11.957, -11.568], [-3.166, 3.737, -11.581], [-6.116, 6.599, -11.587], [-9.011, 9.51, -11.462], [-6.703, 10.015, -10.819], [-3.65, 8.77, -10.174], [-0.006, 5.873, -10.193], [-3.876, 6.325, -10.196], [-8.051, 13.71, -10.131], [0.006, 2.115, -9.818], [-5.934, 13.497, -9.135], [-5.69, 5.678, -8.829], [-1.943, 5.799, -8.888], [1.829, 5.796, -8.757], [-5.532, 9.547, -8.891], [-9.669, 13.457, -8.552], [-5.743, 11.569, -7.654], [-1.891, 7.647, -7.419], [-5.818, 7.639, -7.513], [-9.559, 11.413, -7.511], [-1.97, 3.895, -7.469], [1.93, 3.898, -7.358], [-7.734, 7.718, -6.156], [-7.632, 11.506, -6.17], [-3.841, 3.851, -6.074], [-3.869, 7.686, -6.137], [-11.481, 11.53, -6.104], [-0.034, 3.864, -6.097], [-7.693, 9.616, -4.76], [-7.693, 13.462, -4.76], [-3.846, 5.77, -4.76], [-3.846, 9.616, -4.76], [0.0, 1.923, -4.76], [0.0, 5.77, -4.76], [-5.77, 5.77, -3.4], [-5.77, 9.616, -3.4], [-1.923, 1.923, -3.4], [-1.923, 5.77, -3.4], [-9.616, 9.616, -3.4], [-9.616, 13.462, -3.4], [-5.77, 7.693, -2.04], [-5.77, 11.539, -2.04], [-1.923, 3.846, -2.04], [-1.923, 7.693, -2.04], [-9.616, 11.539, -2.04], [1.923, 3.846, -2.04], [-3.846, 3.846, -0.68], [-3.846, 7.693, -0.68], [-11.539, 11.539, -0.68], [0.0, 3.846, -0.68], [-7.693, 7.693, -0.68], [-7.693, 11.539, -0.68], [-3.846, 5.77, 0.68], [-3.846, 9.616, 0.68], [0.0, 1.923, 0.68], [0.0, 5.77, 0.68], [-7.693, 9.616, 0.68], [-7.693, 13.462, 0.68], [-1.923, 1.923, 2.04], [-1.923, 5.77, 2.04], [-9.616, 9.616, 2.04], [-9.616, 13.462, 2.04], [-5.77, 5.77, 2.04], [-5.77, 9.616, 2.04], [-1.923, 3.846, 3.4], [-1.923, 7.693, 3.4], [-9.616, 11.539, 3.4], [1.923, 3.846, 3.4], [-5.77, 7.693, 3.4], [-5.77, 11.539, 3.4], [-11.539, 11.539, 4.76], [0.0, 3.846, 4.76], [-7.693, 7.693, 4.76], [-7.693, 11.539, 4.76], [-3.846, 3.846, 4.76], [-3.846, 7.693, 4.76], [0.033, 1.899, 6.156], [0.017, 5.779, 6.137], [-7.755, 9.627, 6.104], [-7.76, 13.496, 6.169], [-3.856, 5.766, 6.075], [-3.816, 9.6, 6.098], [-5.782, 9.567, 7.358], [-1.881, 9.571, 7.47], [-9.68, 9.746, 7.509], [-1.883, 1.977, 7.515], [-1.961, 5.818, 7.422], [-9.651, 13.435, 7.652], [-5.728, 11.549, 8.552], [1.673, 3.917, 8.893], [-5.686, 7.671, 8.759], [-1.914, 7.668, 8.89], [-2.017, 3.94, 8.83], [-9.461, 11.512, 9.136], [-3.864, 11.354, 9.821], [-7.346, 11.3, 10.134], [0.017, 7.142, 10.199], [-3.852, 7.594, 10.195], [-0.21, 4.698, 10.175], [2.84, 3.455, 10.822], [-10.237, 11.652, 11.464], [-1.593, 3.025, 11.59], [-7.445, 13.052, 11.571], [-4.544, 5.886, 11.584], [-4.502, 9.975, 11.596], [-7.444, 8.783, 11.696], [1.124, 4.146, 12.255], [-1.777, 7.028, 12.396], [-6.617, 10.806, 12.596], [-3.684, 3.875, 12.629], [-0.779, 1.067, 12.745], [2.007, 2.163, 12.742], [-3.726, 7.91, 12.686], [-0.806, 5.016, 12.725], [-9.392, 9.782, 12.875], [-6.439, 6.804, 12.909], [-5.768, 8.821, 13.121], [-2.908, 5.888, 13.079], [-8.645, 11.729, 13.176], [0.011, 3.034, 13.144], [1.132, 5.76, 13.182], [-1.762, 8.661, 13.16], [-4.654, 11.542, 13.193], [-7.529, 14.449, 13.303], [-6.342, 9.877, 14.63], [-9.177, 12.753, 14.679], [-0.57, 4.095, 14.66], [2.156, 5.252, 14.688], [-3.481, 6.96, 14.66], [-0.751, 8.125, 14.665], [-3.639, 11.02, 14.703], [-6.495, 13.915, 14.735], [0.305, 2.177, 15.165], [-5.586, 11.854, 15.165], [-2.601, 5.04, 15.146], [0.214, 6.099, 15.172], [-2.7, 8.953, 15.164], [-5.471, 7.989, 15.239], [3.112, 3.236, 15.249], [-8.338, 10.87, 15.275], [-7.421, 8.814, 15.649], [-1.84, 7.027, 15.637], [-1.645, 3.016, 15.647], [1.06, 4.159, 15.648], [-4.548, 5.902, 15.633], [-4.716, 9.937, 15.672], [-10.289, 11.701, 15.688], [-7.585, 12.828, 15.696], [-5.278, 10.951, 17.163], [-8.154, 13.841, 17.188], [0.48, 5.17, 17.136], [-2.406, 8.04, 17.142], [-6.404, 8.24, 17.158], [-9.276, 11.125, 17.186], [-0.642, 2.45, 17.14], [-3.538, 5.33, 17.127], [-4.415, 9.023, 17.663], [-7.294, 11.913, 17.685], [1.333, 3.233, 17.626], [-1.558, 6.11, 17.624], [-8.34, 9.09, 17.64], [0.328, 0.437, 17.669], [-2.583, 3.304, 17.616], [-5.477, 6.185, 17.61], [-3.645, 11.002, 18.133], [-6.52, 13.885, 18.15], [2.117, 5.216, 18.103], [-0.776, 8.1, 18.106], [-6.352, 9.872, 18.137], [-9.236, 12.757, 18.146], [-0.603, 4.084, 18.098], [-3.491, 6.966, 18.11], [-8.056, 8.168, 19.631], [-10.948, 11.052, 19.635], [-2.312, 2.383, 19.588], [-5.187, 5.266, 19.603], [-5.34, 9.303, 19.627], [-8.228, 12.185, 19.639], [0.405, 3.512, 19.591], [-2.479, 6.397, 19.6], [-3.355, 10.083, 20.126], [-6.248, 12.964, 20.121], [2.38, 4.292, 20.068], [-0.491, 7.178, 20.096], [-7.274, 10.158, 20.112], [1.376, 1.496, 20.112], [-1.537, 4.356, 20.054], [-4.416, 7.245, 20.074], [-6.425, 8.228, 20.594], [-9.311, 11.098, 20.601], [-0.677, 2.428, 20.549], [-3.554, 5.316, 20.574], [-5.293, 10.938, 20.61], [-8.189, 13.818, 20.598], [0.444, 5.143, 20.551], [-2.428, 8.029, 20.579]]}}], "notes_on_the_results": {"notes": ["the search could add or remove atoms at the chemical potentials given, as if from a reservoir, and the interface energy includes what that gained; had the two crystals been their only source, with pure elements left over, the same cells would give 1.43 J/m², or less if those elements reacted in turn"]}, "run_times": ["structure search with the learned potential PET-MAD, 7 runs (113 to 256 atoms): 514 to 1,737 s each on 16 vCPUs (AMD EPYC, Intel Xeon).", "r²SCAN relaxation in our DFT code (240 atoms): 689 s on 16 vCPUs (AMD EPYC).", "r²SCAN single point in our DFT code (240 atoms): 955 s on 16 vCPUs (AMD EPYC)."]}